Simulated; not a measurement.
{"material": "amorphous Hf₀.₉B₀.₁O₁.₉₅ on monolayer MoS₂", "family": "amorphous insulators on monolayer channels", "design": {"channel": "MoS2", "host": "Hf", "guest": "B", "share": 0.1, "nitrogen": 0}, "what": "one periodic stack of amorphous Hf₀.₉B₀.₁O₁.₉₅ and monolayer MoS₂, with two interfaces", "formula": "Hf34Mo12B4H8O78S24", "method": "A stack is periodic, with one perfect trigonal prismatic sheet of 12 formula units between the two faces of a film of the insulator. The film was melted and quenched alone by the learned potential PET-MAD, with every mass set to 25 u, and four hydrogens on each face, which extra anions balance (two H₂O in an oxide). Restraints kept it within 21 Å, the anions apart, and each hydrogen on an anion near its face. That potential, with D3's dispersion, laid the sheet on the film and set the stack's height. Then r²SCAN+rVV10 relaxed its atoms for up to about eight steps at Γ, and r²SCAN at one other k-point lined up the sheet and the film's middle by the potentials at their atoms. The insulator's edges are medians over 6 cells of the glass alone, which PET-MAD quenched and r²SCAN relaxed. They are from PBE0 with 1/ε∞ of exact exchange, in one snapshot of PET-MAD's zero-point and 300 K vibrations. The sheet is cut from the 2H crystal, as r²SCAN+rVV10 relaxes that. Its edges are the free sheet's in HSE06, each moved as spin–orbit coupling moves r²SCAN's. The code is our DFT code, but for the crystal, the spin–orbit shifts and the glass's ε∞, which are VASP's.", "check_against_measurements": {"summary": "This method failed its check, against 20 barriers for holes by photoemission on MoS₂ and WS₂ of one or more layers. A change of insulator was 1.31 eV off (root mean square), where 0.5 was allowed and predicting no change gives 1.28. The values were 1.0 eV off, and the worst, one each of TiO₂ and ZnO, 2.5 eV. Three changes of channel on silica were 0.95 eV off, against 0.57. Six conduction edges by internal photoemission were from 0.4 eV too low to 1.4 eV too high. These figures are from before hydrogen was tethered to the anions in the melt. The channel's gap, which the barrier for electrons subtracts, is unchecked, as are the density, the permittivity and the bonds.", "properties": {}}, "caveats": ["The barriers rest on the dipoles of the film's faces, which the potential and the assumed amount of hydrogen set, and the standard errors leave that out. The potential feels no long-range field, and nothing keeps a film unpolarised. So a stack's barriers are for the film's middle, between faces whose own can differ by 2 eV. An insulator that is grown on a sheet may meet it quite differently, and its screening of the sheet's gap isn't included.", "A stack has a gap if r²SCAN gives it over 0.3 eV at its one k-point. The others are averaged in, and the mean is unsound if they are the majority.", "By our own rule, a cell is partly crystallised if its cations' strongest Bragg peak is over half a perfect crystal's. Glassy ones have 0.15 to 0.4 of it, and some lie between.", "The hybrid's gaps of these glasses can miss those of real films by about 2 eV either way. Silica's is 9.9 eV against a measured 8.9 (Afanas'ev and Stesmans, 2000).", "The quick quench leaves defects in some films, such as molecules of water, or silicon with under four anions."], "against_photoemission": "This very pair wasn't compared. In the check's HfO₂ on multilayer MoS₂, the barrier for holes is 0.19 eV above the median of 2 series of measurements (whose values span 0.2 eV). This design may miss by another amount.", "this_stack": {"electron_barrier_ev": 2.684, "hole_barrier_ev": 1.495, "r2scan_gap_at_one_k_point_ev": 2.096}, "mean_of_all_stacks": {"electron_barrier_ev": 2.226, "hole_barrier_ev": 1.955, "percent_with_a_gap": 100.0}, "partly_crystallised": false, "strongest_bragg_peak_of_the_cations": 0.379, "closest_pair_across_without_hydrogen": {"atoms": "S–O", "angstrom": 3.08}, "hydrogens_on_no_anion": 0, "oxygens_with_two_or_more_hydrogens": 0, "quench_ps": 13.8, "structure_from_learned_potential": {"lattice_angstrom": [[11.0, 0.0, 0.0], [-5.5, 9.526, 0.0], [0.0, 0.0, 24.755]], "sites_fractional": [["Mo", 0.1861, 0.6646, 0.0625], ["S", 0.853, 0.3313, 0.9983], ["S", 0.8533, 0.3339, 0.1238], ["Mo", 0.3525, 0.9985, 0.063], ["S", 0.0214, 0.6666, 0.999], ["S", 0.0175, 0.6652, 0.1241], ["Mo", 0.1864, 0.1654, 0.0615], ["S", 0.8557, 0.834, 0.9976], ["S", 0.8525, 0.8325, 0.1234], ["Mo", 0.3524, 0.4973, 0.0607], ["S", 0.0209, 0.1659, 0.9983], ["S", 0.0193, 0.1648, 0.1241], ["Mo", 0.5208, 0.8332, 0.062], ["S", 0.1862, 0.4996, 0.9987], ["S", 0.187, 0.4969, 0.1241], ["Mo", 0.5186, 0.3321, 0.0607], ["S", 0.1878, 0.9988, 0.9993], ["S", 0.1852, 0.9993, 0.1249], ["Mo", 0.6884, 0.6664, 0.0595], ["S", 0.3518, 0.3313, 0.998], ["S", 0.3534, 0.3327, 0.1239], ["Mo", 0.8542, 0.9993, 0.0607], ["S", 0.5191, 0.6667, 0.9981], ["S", 0.5225, 0.6647, 0.1219], ["Mo", 0.6866, 0.1654, 0.0616], ["S", 0.3533, 0.8326, 0.0004], ["S", 0.3529, 0.8306, 0.126], ["Mo", 0.8528, 0.499, 0.0606], ["S", 0.5181, 0.1632, 0.9991], ["S", 0.5208, 0.1679, 0.1246], ["Mo", 0.02, 0.8331, 0.0614], ["S", 0.6863, 0.4981, 0.9971], ["S", 0.6862, 0.5, 0.1222], ["Mo", 0.0201, 0.3316, 0.0613], ["S", 0.6859, 0.9989, 0.9987], ["S", 0.6893, 0.0001, 0.124], ["O", 0.434, 0.65, 0.2391], ["O", 0.6207, 0.4965, 0.3413], ["O", 0.682, 0.3461, 0.5378], ["O", 0.0261, 0.0209, 0.2502], ["O", 0.2596, 0.5196, 0.3172], ["Hf", 0.539, 0.7555, 0.7351], ["Hf", 0.4837, 0.8551, 0.4964], ["O", 0.8326, 0.7145, 0.4666], ["Hf", 0.0685, 0.1322, 0.5302], ["Hf", 0.0485, 0.3236, 0.6217], ["Hf", 0.3828, 0.1384, 0.4582], ["O", 0.1551, 0.615, 0.2372], ["Hf", 0.187, 0.8617, 0.5372], ["O", 0.7351, 0.8064, 0.7363], ["Hf", 0.062, 0.4103, 0.2719], ["O", 0.2793, 0.2185, 0.4998], ["O", 0.5961, 0.2033, 0.4173], ["Hf", 0.0899, 0.4845, 0.7259], ["O", 0.4497, 0.7998, 0.3251], ["O", 0.3455, 0.618, 0.4729], ["O", 0.1138, 0.5178, 0.5935], ["O", 0.3448, 0.0987, 0.3789], ["O", 0.2284, 0.7819, 0.8865], ["O", 0.4306, 0.9224, 0.6336], ["Hf", 0.6576, 0.5899, 0.416], ["O", 0.0119, 0.1141, 0.4455], ["Hf", 0.4291, 0.9978, 0.7106], ["O", 0.261, 0.4061, 0.4101], ["O", 0.7825, 0.8069, 0.379], ["Hf", 0.1555, 0.1941, 0.2995], ["O", 0.3019, 0.748, 0.5485], ["Hf", 0.4503, 0.5185, 0.2989], ["O", 0.1534, 0.2239, 0.6099], ["Hf", 0.4279, 0.5115, 0.6368], ["O", 0.6945, 0.1597, 0.605], ["O", 0.1385, 0.5421, 0.8002], ["O", 0.9765, 0.7543, 0.3553], ["O", 0.4471, 0.839, 0.4179], ["Hf", 0.3079, 0.6292, 0.3892], ["O", 0.4304, 0.7244, 0.8066], ["O", 0.1905, 0.7293, 0.3774], ["O", 0.8337, 0.2483, 0.4359], ["Hf", 0.9776, 0.5787, 0.3827], ["O", 0.4302, 0.3321, 0.645], ["O", 0.058, 0.6789, 0.5003], ["Hf", 0.2332, 0.7512, 0.8098], ["O", 0.9666, 0.2974, 0.6927], ["O", 0.5739, 0.5168, 0.2391], ["O", 0.646, 0.8162, 0.4597], ["O", 0.6339, 0.6326, 0.6081], ["O", 0.9266, 0.833, 0.6838], ["B", 0.7327, 0.5902, 0.6087], ["O", 0.7453, 0.9382, 0.3022], ["O", 0.0947, 0.7906, 0.7779], ["O", 0.0939, 0.5078, 0.4268], ["O", 0.6065, 0.8491, 0.5615], ["O", 0.545, 0.9757, 0.2348], ["O", 0.3725, 0.9726, 0.4972], ["O", 0.0659, 0.0064, 0.3493], ["O", 0.9337, 0.423, 0.5163], ["Hf", 0.7158, 0.7599, 0.5299], ["O", 0.9531, 0.4557, 0.3261], ["Hf", 0.3727, 0.8052, 0.2562], ["O", 0.5077, 0.6331, 0.3734], ["O", 0.8743, 0.2472, 0.2473], ["O", 0.485, 0.544, 0.7244], ["O", 0.7941, 0.9342, 0.6529], ["Hf", 0.7735, 0.2205, 0.5268], ["Hf", 0.1518, 0.5491, 0.5132], ["O", 0.1655, 0.3157, 0.2415], ["Hf", 0.6334, 0.9592, 0.6308], ["O", 0.237, 0.4954, 0.6722], ["O", 0.6172, 0.225, 0.3006], ["Hf", 0.621, 0.8636, 0.3775], ["O", 0.9221, 0.1825, 0.5635], ["O", 0.4762, 0.722, 0.6554], ["Hf", 0.1941, 0.9039, 0.3528], ["O", 0.2459, 0.005, 0.6911], ["Hf", 0.7025, 0.1064, 0.2819], ["O", 0.151, 0.7926, 0.6174], ["Hf", 0.048, 0.3004, 0.4174], ["B", 0.7148, 0.569, 0.2437], ["B", 0.7028, 0.1718, 0.4115], ["O", 0.0126, 0.5865, 0.6922], ["Hf", 0.2714, 0.1309, 0.6276], ["Hf", 0.2753, 0.7069, 0.6335], ["Hf", 0.3614, 0.4296, 0.4838], ["O", 0.1508, 0.947, 0.4532], ["O", 0.6935, 0.0782, 0.3708], ["O", 0.5798, 0.5634, 0.494], ["Hf", 0.527, 0.2862, 0.3523], ["O", 0.4201, 0.1425, 0.5827], ["O", 0.2589, 0.8957, 0.2816], ["O", 0.7257, 0.4859, 0.6383], ["O", 0.8026, 0.7107, 0.2533], ["O", 0.7925, 0.4988, 0.4252], ["O", 0.5527, 0.1926, 0.6934], ["O", 0.6383, 0.0521, 0.4908], ["O", 0.3557, 0.491, 0.5639], ["O", 0.3993, 0.9653, 0.7936], ["O", 0.0362, 0.2543, 0.3378], ["O", 0.4836, 0.3588, 0.4306], ["O", 0.1331, 0.3485, 0.5018], ["O", 0.365, 0.3047, 0.3114], ["B", 0.8203, 0.8603, 0.6911], ["Hf", 0.0751, 0.792, 0.699], ["Hf", 0.8378, 0.5349, 0.5065], ["O", 0.5923, 0.954, 0.7151], ["O", 0.1381, 0.0049, 0.5674], ["Hf", 0.9596, 0.9108, 0.4341], ["O", 0.8295, 0.6587, 0.5674], ["O", 0.7808, 0.4917, 0.2388], ["O", 0.2813, 0.7615, 0.7159], ["O", 0.9062, 0.9347, 0.5157], ["Hf", 0.8799, 0.8639, 0.3039], ["Hf", 0.5966, 0.281, 0.6211], ["H", 0.4918, 0.6578, 0.2084], ["H", 0.087, 0.6417, 0.2268], ["H", 0.008, 0.0398, 0.2139], ["H", 0.7183, 0.3919, 0.2433], ["H", 0.4473, 0.0278, 0.823], ["H", 0.3988, 0.6346, 0.8236], ["H", 0.5462, 0.5097, 0.7355], ["H", 0.1666, 0.7941, 0.9102]]}, "structure_after_r2scan": {"lattice_angstrom": [[11.0, 0.0, 0.0], [-5.5, 9.526, 0.0], [0.0, 0.0, 24.755]], "sites_fractional": [["Mo", 0.2143, 0.6597, 0.0626], ["S", 0.8806, 0.326, 0.9989], ["S", 0.8814, 0.329, 0.1251], ["Mo", 0.3813, 0.9939, 0.0635], ["S", 0.0485, 0.6608, 0.9992], ["S", 0.0457, 0.6603, 0.1246], ["Mo", 0.2146, 0.1606, 0.0622], ["S", 0.8827, 0.8284, 0.998], ["S", 0.8811, 0.8271, 0.1245], ["Mo", 0.3807, 0.4932, 0.0618], ["S", 0.0482, 0.161, 0.9989], ["S", 0.0467, 0.1595, 0.125], ["Mo", 0.5484, 0.8278, 0.0629], ["S", 0.2141, 0.494, 0.999], ["S", 0.2146, 0.4927, 0.1253], ["Mo", 0.5471, 0.3269, 0.0617], ["S", 0.2166, 0.9947, 0.9994], ["S", 0.2134, 0.994, 0.1259], ["Mo", 0.7157, 0.6608, 0.0607], ["S", 0.3803, 0.3266, 0.9987], ["S", 0.3811, 0.3272, 0.1253], ["Mo", 0.8808, 0.9937, 0.0615], ["S", 0.5473, 0.6616, 0.9987], ["S", 0.5506, 0.6598, 0.1236], ["Mo", 0.7146, 0.1607, 0.0626], ["S", 0.3818, 0.8277, 0.0004], ["S", 0.3797, 0.8249, 0.1268], ["Mo", 0.8802, 0.4933, 0.0613], ["S", 0.5468, 0.1587, 0.9996], ["S", 0.5487, 0.1625, 0.126], ["Mo", 0.0483, 0.8283, 0.0618], ["S", 0.7136, 0.4926, 0.9979], ["S", 0.7142, 0.4943, 0.1236], ["Mo", 0.0475, 0.3273, 0.0621], ["S", 0.7133, 0.9938, 0.9992], ["S", 0.7163, 0.9945, 0.1256], ["O", 0.4364, 0.6462, 0.2385], ["O", 0.6124, 0.4915, 0.342], ["O", 0.674, 0.3516, 0.536], ["O", 0.0272, 0.0087, 0.2522], ["O", 0.2555, 0.5154, 0.3167], ["Hf", 0.5064, 0.7564, 0.7335], ["Hf", 0.4701, 0.8549, 0.4933], ["O", 0.8254, 0.7204, 0.4672], ["Hf", 0.0583, 0.1372, 0.5298], ["Hf", 0.0396, 0.3306, 0.6197], ["Hf", 0.3705, 0.1403, 0.456], ["O", 0.1517, 0.6078, 0.2372], ["Hf", 0.1822, 0.8723, 0.5366], ["O", 0.7043, 0.8015, 0.7307], ["Hf", 0.0597, 0.4029, 0.2721], ["O", 0.2679, 0.222, 0.5002], ["O", 0.5785, 0.1993, 0.4191], ["Hf", 0.0842, 0.4854, 0.726], ["O", 0.4421, 0.7933, 0.3236], ["O", 0.3401, 0.6267, 0.4734], ["O", 0.1102, 0.5253, 0.5931], ["O", 0.3307, 0.0893, 0.3773], ["O", 0.2197, 0.7884, 0.8854], ["O", 0.4151, 0.9281, 0.6359], ["Hf", 0.6491, 0.5911, 0.4156], ["O", 0.0047, 0.1214, 0.4454], ["Hf", 0.4272, 0.0093, 0.7122], ["O", 0.2497, 0.4121, 0.4111], ["O", 0.7775, 0.7995, 0.3782], ["Hf", 0.1477, 0.1847, 0.3027], ["O", 0.294, 0.7553, 0.5493], ["Hf", 0.4428, 0.5097, 0.2994], ["O", 0.1429, 0.2288, 0.6105], ["Hf", 0.4177, 0.5152, 0.6357], ["O", 0.6743, 0.1561, 0.5995], ["O", 0.1199, 0.5459, 0.8002], ["O", 0.9704, 0.7422, 0.3395], ["O", 0.4383, 0.8382, 0.4152], ["Hf", 0.2999, 0.6282, 0.3878], ["O", 0.422, 0.7336, 0.81], ["O", 0.1816, 0.7293, 0.3754], ["O", 0.8253, 0.2549, 0.4376], ["Hf", 0.9681, 0.5775, 0.3786], ["O", 0.4224, 0.3354, 0.6426], ["O", 0.0508, 0.6856, 0.5026], ["Hf", 0.2271, 0.7552, 0.8091], ["O", 0.9496, 0.3081, 0.6893], ["O", 0.5566, 0.4899, 0.239], ["O", 0.639, 0.8178, 0.4579], ["O", 0.6236, 0.6371, 0.6082], ["O", 0.9039, 0.829, 0.6834], ["B", 0.723, 0.5952, 0.6082], ["O", 0.7437, 0.9394, 0.3043], ["O", 0.0904, 0.7943, 0.7732], ["O", 0.0855, 0.5155, 0.428], ["O", 0.5984, 0.863, 0.5571], ["O", 0.5493, 0.9756, 0.236], ["O", 0.3699, 0.9786, 0.4958], ["O", 0.0527, 0.9962, 0.3527], ["O", 0.9257, 0.4285, 0.5191], ["Hf", 0.7056, 0.7654, 0.5289], ["O", 0.9511, 0.4408, 0.3297], ["Hf", 0.3762, 0.8031, 0.2536], ["O", 0.4992, 0.6291, 0.3737], ["O", 0.8704, 0.2433, 0.2482], ["O", 0.4648, 0.5474, 0.7242], ["O", 0.7797, 0.9354, 0.6488], ["Hf", 0.7673, 0.2283, 0.5234], ["Hf", 0.1456, 0.5564, 0.5128], ["O", 0.1591, 0.3037, 0.2434], ["Hf", 0.6172, 0.9608, 0.6292], ["O", 0.2262, 0.4908, 0.6731], ["O", 0.6148, 0.226, 0.3009], ["Hf", 0.615, 0.8609, 0.3759], ["O", 0.9116, 0.1897, 0.5624], ["O", 0.4608, 0.7256, 0.6506], ["Hf", 0.1857, 0.8975, 0.3457], ["O", 0.2371, 0.0126, 0.6924], ["Hf", 0.7012, 0.1069, 0.2853], ["O", 0.1461, 0.8105, 0.6172], ["Hf", 0.032, 0.3053, 0.4171], ["B", 0.6989, 0.5578, 0.2447], ["B", 0.677, 0.1457, 0.4235], ["O", 0.0534, 0.6167, 0.6854], ["Hf", 0.2603, 0.135, 0.6268], ["Hf", 0.2583, 0.712, 0.6355], ["Hf", 0.3515, 0.4309, 0.4829], ["O", 0.1371, 0.9505, 0.4584], ["O", 0.6819, 0.0718, 0.3748], ["O", 0.5715, 0.5662, 0.4934], ["Hf", 0.5208, 0.2807, 0.353], ["O", 0.4061, 0.1425, 0.5814], ["O", 0.2604, 0.8937, 0.2769], ["O", 0.7178, 0.49, 0.6369], ["O", 0.7699, 0.7021, 0.2515], ["O", 0.7901, 0.5068, 0.4246], ["O", 0.5502, 0.2001, 0.6911], ["O", 0.6379, 0.0611, 0.4755], ["O", 0.3461, 0.4923, 0.5631], ["O", 0.3888, 0.9766, 0.7948], ["O", 0.0305, 0.2485, 0.3392], ["O", 0.4692, 0.3569, 0.4308], ["O", 0.1238, 0.3548, 0.502], ["O", 0.3551, 0.2981, 0.3148], ["B", 0.7955, 0.8568, 0.6883], ["Hf", 0.0649, 0.809, 0.6963], ["Hf", 0.8329, 0.5439, 0.5063], ["O", 0.5868, 0.9632, 0.7135], ["O", 0.1255, 0.0103, 0.568], ["Hf", 0.9505, 0.9185, 0.4345], ["O", 0.8197, 0.6649, 0.5671], ["O", 0.7804, 0.4951, 0.2444], ["O", 0.3066, 0.7673, 0.7223], ["O", 0.8929, 0.9419, 0.5156], ["Hf", 0.8696, 0.853, 0.3022], ["Hf", 0.5851, 0.2845, 0.6177], ["H", 0.4983, 0.6534, 0.2093], ["H", 0.0842, 0.6365, 0.2279], ["H", 0.0159, 0.0295, 0.2152], ["H", 0.7253, 0.3946, 0.2505], ["H", 0.4228, 0.0384, 0.8253], ["H", 0.4325, 0.6838, 0.8399], ["H", 0.538, 0.5296, 0.7359], ["H", 0.1585, 0.761, 0.916]]}, "definitions": "The barrier for holes is the channel's valence edge less the insulator's, and that for electrons is the insulator's conduction edge less the channel's. By our own rule, the glass's valence edge passes over one filled level for every 20 anions, which in oxides usually puts it 0.2 to 0.7 eV under the highest, and with nitrogen can put it further. Its conduction edge passes over up to as many empty levels that are spread over fewer than ten atoms.", "run_times": ["r²SCAN and HSE06 on the channel in our DFT code, 2 runs (3 to 12 atoms): 8 to 30 s each on 16 vCPUs (AMD EPYC, Intel Xeon).", "melt, quench and vibrations of the glass with PET-MAD, 6 runs (103 atoms): 1,745 to 2,161 s each on 4 vCPUs (AMD EPYC).", "r²SCAN relaxation of the glass in our DFT code, 6 runs (103 atoms): 133 to 695 s each on 16 vCPUs (AMD EPYC, Intel Xeon).", "levels of the glass in our DFT code, once with HSE06 and twice with dielectric-dependent PBE0, 6 runs (103 atoms): 471 to 980 s each on 16 vCPUs (AMD EPYC).", "melt and quench of the film with PET-MAD, 16 runs (124 atoms): 748 to 2,413 s each on 4 vCPUs (AMD EPYC, Intel Xeon).", "relaxation of the sheet on the film with PET-MAD and D3, 16 runs (160 atoms): 231 to 644 s each on 4 vCPUs (AMD EPYC, Intel Xeon).", "r²SCAN+rVV10 relaxation of the stack in our DFT code, 15 runs (160 atoms): 90 to 228 s each on 16 vCPUs (AMD EPYC, Intel Xeon).", "r²SCAN+rVV10 relaxation of the stack in our DFT code, with no result as it stopped with an error, 2 runs: 203 s each on 16 vCPUs (Intel Xeon)."]}